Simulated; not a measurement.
{"formula": "Ca3PI3", "space_group": "I4_132", "property": "surface energy and band edges", "of": {"face": "(1 0 0)", "termination": "Ca, with CaPI3 at 0.21 Å beneath it as cut"}, "method": {"name": "r²SCAN+rVV10 on a slab, with HSE06 for the band edges that are marked so", "program": "dft", "known_error": "In our tests on ten faces, ionisation energies were on average 0.4 eV off in HSE06 and 0.8 in r²SCAN, and up to 1.1 and 1.7 too low (MgO), and seven faces' affinities 0.3 and 0.4 eV off on average, and up to 0.9 and 1.2; the surface energy is untested."}, "notes": ["The band edges are the crystal's own, and leave out the face's states in the gap.", "The cut breaks 5.3 Ca–I (3.15 to 3.28 Å) and 2.7 Ca–P (2.87 Å) bonds per nm², for the two new faces together.", "The slab is bare and stoichiometric. A learned potential (PET-OMat) chose its cut and starting positions, from which r²SCAN+rVV10 relaxed it, with its middle held. A reconstruction may have been missed.", "The values leave out spin–orbit coupling.", "The remaining notes are on the crystal's structure and ground state.", "The gap in r²SCAN+rVV10 is typically 20 to 30% too narrow, by our tests."], "values": {"surface_energy_J_per_m2": 0.4, "ionisation_energy_eV": 5.06, "electron_affinity_eV": 2.68, "ionisation_energy_hse06_eV": 5.31, "electron_affinity_hse06_eV": 2.42, "gap_at_face_eV": 2.16, "filled_surface_states_above_valence_top_eV": 0.22, "tensile_surface_stress_averaged_over_directions_N_per_m": 0.5, "outer_atoms_move_out_from_slab_middle_A": {"Ca": -0.19}}, "structure": {"cell": {"a": 12.262}, "sites": [["Ca", "24g", 0.125, 0.1083, 0.3583], ["P", "8a", 0.125, 0.125, 0.125], ["I", "24h", 0.125, 0.3803, 0.8697]], "relaxed_in": "r²SCAN+rVV10", "starting_structure": "a measured one from the Crystallography Open Database", "slab": {"atoms": 84, "thickness_A": 18.4, "surface_cell": {"a": 12.26, "b": 12.26, "gamma": 90.0}}}, "ground_state": {"method": "r²SCAN+rVV10", "program": "dft", "energy_above_hull_meV_per_atom": 0, "magnetic_order": "none"}, "run_times": {"this_property": ["The learned potential PET-OMat, first guess at the structure, which DFT may not use (28 atoms): 8 s on 4 vCPUs (AMD EPYC).", "The learned potential PET-OMat, screening and relaxations of candidate slabs, 3 runs (at most 128 atoms): from 89 s (1 face) to 3.8 min (8 faces) on 16 vCPUs, summing to 8.2 min.", "r²SCAN+rVV10 relaxation in a fixed cell, 8 runs (cell with vacuum): from 33 s (56 atoms, 4 k-points, 6 steps) to 2.3 min (84 atoms, 2 k-points, 5 steps) on 16 vCPUs, summing to 13 min.", "r²SCAN+rVV10 single point, 11 runs (cell with vacuum): from 17 s (56 atoms, 4 k-points) to 2.9 min (140 atoms, 2 k-points) on 16 vCPUs, summing to 14 min.", "r²SCAN+rVV10 single point, 4 runs: from 40 s (28 atoms, 16 k-points) to 72 s (28 atoms, 14 k-points) on 4 vCPUs (Intel Xeon), summing to 3.6 min.", "r²SCAN+rVV10 single point with band energies, 4 runs (cell with vacuum): from 2.3 min (84 atoms, 4 k-points, bands at 12 k-points) to 5.2 min (140 atoms, 2 k-points, bands at 8 k-points) on 16 vCPUs, summing to 16 min.", "r²SCAN+rVV10 single point with band energies, 2 runs (28 atoms, bands at 1 k-point): 27 s (2×2×2 k-mesh) and 47 s (3×3×3 k-mesh) on 4 vCPUs (Intel Xeon).", "HSE06 single point (28 atoms, 3×3×3 k-mesh): 83 s on 32 vCPUs (Intel Xeon).", "HSE06 single point, 4 runs (cell with vacuum): from 39 s (56 atoms, 1 k-point) to 3.7 min (84 atoms, 1 k-point) on 16 vCPUs, summing to 8.4 min.", "Together these used 17 vCPU-hours.", "These runs were for 4 cuts of its faces together."]}}